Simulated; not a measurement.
{"formula": "Ca2GaSnN", "space_group": "P2_1/m", "property": "relaxed structure and formation energy", "method": {"name": "r²SCAN", "program": "dft", "known_error": "On compounds other than oxides and halides in our tests, it missed measured formation enthalpies by 0.06 eV per atom and volumes by 1.6% on average. Its competing phases and elements may have used any of our builds. Put on one zero, their energies agreed within 0.13 meV per atom in nine of ten, but about one magnetic run in fifty ended in another state."}, "notes": ["The values with spin–orbit coupling rest on a further run, with no atom moved. All the others leave it out.", "The hull is built from a list of measured and predicted phases of these elements, in the same method. Most of those were relaxed by a learned potential and then loosely by DFT, which in a few left the potential's cell as it was.", "The states at the Fermi level are averaged over about 0.1 eV.", "A label such as Ca1 counts that element's sites, in the structure's order.", "Our list of phases has no other structure of this formula, so none was compared."], "caution": "Some of these results are doubtful; see the notes after them.", "values": {"formation_energy_eV_per_atom": -0.784, "energy_above_hull_meV_per_atom": 33, "cohesive_energy_eV_per_atom": 3.79, "band_gap_eV": 0.0, "states_at_fermi_level_per_eV_per_atom": 0.09, "unenhanced_sommerfeld_coefficient_mJ_per_K2_per_mol_of_atoms": 0.21, "density_g_per_cm3": 4.2, "volume_Å3_per_atom": 22.37, "magnetic_order": "none", "formation_energy_with_spin_orbit_eV_per_atom": -0.784, "band_gap_with_spin_orbit_eV": 0.0, "states_at_fermi_level_with_spin_orbit_per_eV_per_atom": 0.09, "dimensions_of_bonding": 3, "is_polar": false, "nearest_neighbours_Å": {"Ga–N": 1.87, "Ca–N": 2.31, "Ga–Sn": 2.57}, "neighbours": {"Ca1": "3 N (1 at 2.31 and 2 at 2.67 Å), 2 Ga at 3.16 Å, 1 Ca at 3.34 Å and 2 Sn at 3.36 Å [1 more Sn at 3.71 Å]", "Ca2": "2 N at 2.61 Å (103° apart), 2 Ga at 3.13 Å, 3 Sn (1 at 3.27 and 2 at 3.36 Å) and 1 Ca at 3.34 Å [1 more Sn at 3.63 Å]", "Ga": "1 N at 1.87 Å, 2 Sn at 2.57 Å and 4 Ca (2 at 3.13 and 2 at 3.16 Å)", "Sn": "2 Ga at 2.57 Å (105° apart) and 5 Ca (1 at 3.27 and 4 at 3.36 Å) [2 more Ca at 3.63 to 3.71 Å]", "N": "1 Ga at 1.87 Å and 5 Ca (1 at 2.31, 2 at 2.61 and 2 at 2.67 Å) [NGaCa₅ octahedron, uneven bonds, angles 78 to 103°]"}, "lowest_mixture_of_other_formulas": [{"formula": "CaGaN", "space_group": "P4/nmm", "share_of_atoms": 0.6, "formation_energy_eV_per_atom": -0.861, "structure_is_from": "the Materials Project"}, {"formula": "CaSn", "space_group": "Cmcm", "share_of_atoms": 0.4, "formation_energy_eV_per_atom": -0.75, "structure_is_from": "the Materials Project"}], "energy_above_that_mixture_meV_per_atom": 33}, "structure": {"cell": {"a": 6.84, "b": 4.087, "c": 8.452, "beta": 108.78}, "sites": [["Ca", "2e", 0.1871, 0.25, 0.4675], ["Ca", "2e", 0.1909, 0.25, 0.8633], ["Ga", "2e", 0.546, 0.25, 0.2643], ["Sn", "2e", 0.6939, 0.25, 0.8037], ["N", "2e", 0.8351, 0.25, 0.3353]], "relaxed_in": "r²SCAN", "before_relaxation": {"source": "a calculated one, made by putting other elements into a structure from the Materials Project or the Crystallography Open Database and relaxing it with the learned potential PET-OMat", "space_group": "P2_1/m", "cell": {"a": 6.96, "b": 3.988, "c": 8.653, "beta": 108.61}, "sites": [["Ca", "2e", 0.1765, 0.25, 0.4579], ["Ca", "2e", 0.2101, 0.25, 0.857], ["Ga", "2e", 0.5378, 0.25, 0.2861], ["Sn", "2e", 0.7192, 0.25, 0.8178], ["N", "2e", 0.8246, 0.25, 0.3419]]}}, "notes_on_the_results": {"notes": ["DFT reaches this structure both by itself and after a learned potential has taken the relaxation's first steps. No distortion of lower symmetry was looked for, except any that an order of spins or orbitals brings, so the crystal may be unstable against one.", "Through its 3 N, Ca1 shares edges with 3 Ca, and corners with 6 Ca (Ca–N–Ca 99 to 173°). Through its 2 N, Ca2 shares an edge with 1 Ca, and corners with 6 Ca (Ca–N–Ca 99 to 173°). That count leaves out Ga and Sn.", "The formation energy is relative to fcc Ca, α-Ga, grey Sn and N₂ molecules.", "No moments survive from a start with parallel spins.", "It has no gap, as the valence and conduction bands overlap, by at least 0.32 eV.", "With spin–orbit coupling it has no gap, as the valence and conduction bands overlap by at least 0.32 eV. Without it there is none, as they overlap by at least 0.32 eV. The two overlaps come from different k-points, so a change in them needn't all be the coupling's.", "Its bands, in r²SCAN, touch or overlap only slightly, and that functional can close a real gap."]}, "run_times": {"relaxation_and_ground_state": ["The learned potential PET-MAD, first guess at the structure, which DFT may not use (10 atoms): 11 s on 4 vCPUs (AMD EPYC).", "r²SCAN single point, 5 runs (10 atoms): from 9 s (48 k-points, spin-polarised) to 38 s (144 k-points, spin-polarised, light settings) on 4 vCPUs, summing to 92 s.", "r²SCAN relaxation, 2 runs (10 atoms, 6 steps): 33 s (72 k-points) and 34 s (168 k-points) on 4 vCPUs (Intel Xeon).", "r²SCAN single point with band energies, 3 runs (10 atoms, 200 k-points): from 18 s (bands at 10 k-points) to 49 s (bands at 306 k-points) on 4 vCPUs (Intel Xeon 6975P-C), summing to 90 s.", "r²SCAN single point with density of states (10 atoms, 96 k-points, 768-point k-mesh for the density of states): 24 s on 4 vCPUs (Intel Xeon 6975P-C).", "r²SCAN+SOC single point with density of states (10 atoms, 96 k-points, 768-point k-mesh for the density of states): 34 s on 16 vCPUs (AMD EPYC).", "r²SCAN+SOC single point with band energies (10 atoms, 96 k-points, bands at 15 k-points): 37 s on 4 vCPUs (Intel Xeon 6975P-C).", "Together these used 30 vCPU-minutes."]}}